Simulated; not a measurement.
{"formula": "BaCoRhAs2", "space_group": "I-4m2", "property": "plasma frequency and Fermi velocity", "method": {"name": "r²SCAN", "program": "The DFT code and BoltzTraP2 26.3.1", "known_error": "In our tests on 28 metals, its plasma frequencies missed the measured ones by 13% in the median and were mostly too high, most of all in the magnets Fe and FeSn, at 1.7 and 2.6 times the measured."}, "notes": ["BoltzTraP2 interpolated the bands from 434 irreducible k-points. The sums over the Fermi surface are at 300 K, without spin–orbit coupling, averaged over magnetic domains. The plasma frequency is Drude's, unscreened. All electrons are taken to have one mean free path λ, which isn't calculated. Correlations that make electrons heavier are left out.", "These are the figures of the magnetic order that is given, and can change much with that order.", "The remaining notes are on the crystal's structure and ground state.", "r²SCAN puts the magnetic metals Cr, Fe and Co too low in energy beside many of their compounds, so one that has been made can seem unstable, most of all where that element is among its competing phases.", "r²SCAN can give a metal moments that are too large, or that the real one lacks, and can choose the wrong order."], "structure": {"cell": {"a": 4.092, "c": 12.52}, "sites": [["Ba", "2a", 0, 0, 0], ["Co", "2c", 0, 0.5, 0.25], ["Rh", "2d", 0, 0.5, 0.75], ["As", "4e", 0, 0, 0.3497]], "relaxed_in": "r²SCAN", "starting_structure": "a calculated one from the Alexandria database"}, "values": {"plasma_frequency_eV": 3.31, "rms_fermi_velocity_1e5_m_per_s": 4.03, "resistivity_times_mean_free_path_1e-16_ohm_m2": 20.3, "lowest_plasma_frequency_eV": 2.44, "highest_plasma_frequency_eV": 3.66, "resistivity_times_mean_free_path_along_best_axis_1e-16_ohm_m2": 16.5, "resistivity_times_mean_free_path_along_worst_axis_1e-16_ohm_m2": 37.7}, "ground_state": {"method": "r²SCAN", "program": "dft", "energy_above_hull_meV_per_atom": 4, "magnetic_order": "antiferromagnetic"}, "notes_on_the_results": {"notes": ["The plasma frequency is 3.66 eV in the ab plane and 2.44 along c, with a root mean square of 3.31. On their own k-mesh, these sums have 0.54 states per eV and atom at the Fermi level.", "The resistivity times λ is 16.5 × 10⁻¹⁶ Ω m² in the ab plane and 37.7 along c, with a harmonic mean of 20.3."]}, "run_times": {"this_property": ["r²SCAN single point with band energies, 5 runs (10 atoms, 432 k-points, spin-polarised): from 32 s (bands at 69 k-points) to 95 s (bands at 434 k-points) on 16 vCPUs (AMD EPYC), summing to 5.3 min.", "BoltzTraP2, band interpolation and Boltzmann transport, 3 runs (10 atoms, 10 bands): from 5 s (69 irreducible k-points) to 6 s (434 irreducible k-points) on 4 vCPUs (AMD EPYC), summing to 16 s.", "Together these used 86 vCPU-minutes."]}}